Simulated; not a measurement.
{"material": "amorphous SiO₂/largely crystalline HfO₂ with an oxide layer of In, at 10.9×10¹⁴ cations/cm²", "family": "thinner and thicker dipole layers between amorphous silica and largely crystalline hafnia", "design": {"dopant": "In", "codopant": null, "share": 50, "cations": 12}, "added_cations_1e14_per_cm2": {"In": 10.88}, "method": "Learned potentials made this structure. NEP89 quenched the two films, and PET-MAD relaxed them, and then, with every mass set to 25 u, melted the middle of the stack at 5000 K, held it at 3200 K for 4.5 ps, cooled it to 1400 K in 9 ps and then to 100 K, and relaxed it. r²SCAN at 500 eV (PAW, Γ point, dipole correction) then relaxed it for up to 12 steps, towards 0.12 eV/Å. Atoms tagged 0 stayed where the potentials put them, and those tagged 2 moved as one body. The undoped stacks' and crystalline oxides' values were calculated beforehand in the DFT code, with the same PAW files. A threshold shift is the vacuum step of a blank, which is the same stack with a layer of HfO₂, less this stack's. The blank's layer has as many cations as this one. What HSE06 adds to the blank is taken from a blank with eight. No cell was tested for whether bonds still join the silica to the hafnia.", "check_against_measurements": "At this dose the method failed its check. With La, Al and Y, mean shifts from the blank were 0.37 V off, where predicting no shift gives 0.29, though the three came out in the measured order. From the stack with no layer, which wasn't the check's zero, they were 0.20 V off. The measured values were interpolated or scaled from other doses, and the other elements and quantities are unchecked at this one. No measured shift was compared for In.", "limits": "There is no silicon channel, gate metal or fixed charge, and the layer was put at the interface by hand. The potentials have no explicit long-range electrostatics. PET-MAD's energies favour large dipoles more than r²SCAN's do, so it probably exaggerates differences between layers. The slab's free faces can set its gap. The melt's height is fixed by an assumed volume for each oxide, which the added thickness mostly repeats.", "note": "This is one small glass. Its step scatters from glass to glass by 0.6 to 1.2 V, depending on the layer, so only the mean of many is a prediction. A state's shares are as the DFT code divides it among the atoms, and another division would give other shares.", "zero_of_the_shifts": "The blank only adds HfO₂ to HfO₂, which should shift nothing, yet its vacuum step lies 0.41 ± 0.05 V from that of the stack with no layer, for an unknown cause. So the zero of these shifts is unsure by about that much, and those from the blank were mostly more negative than the measured ones. This layer's mean shift is negative from the blank and positive from the stack with no layer, so the calculation doesn't show which way it moves a threshold.", "threshold_shift_of_all_cells_V": {"mean": -0.212, "standard_error": 0.07, "cells": 126, "mean_from_the_stack_with_no_layer": 0.197}, "r2SCAN": {"vacuum_step_hafnia_less_silica_eV": -2.503, "slab_gap_eV": 2.149, "highest_filled_state_shares": {"O": 0.96, "Si": 0.03, "Hf": 0.0, "In": 0.01}, "lowest_empty_state_shares": {"O": 0.56, "Si": 0.03, "Hf": 0.02, "In": 0.39}, "threshold_shift_V": 0.18, "largest_force_left_eV_per_angstrom": 0.113, "dopants": {"In": {"effective_coordination_number": 4.83, "oxygen_bond_angstrom": 2.123, "share_of_its_oxygens_on_Si": 0.4, "share_of_its_oxygens_on_Hf": 0.51}}, "Si_O_Si_bridges": 41, "oxygens_on_one_Si": 14, "O_O_bonds": 0}, "structure_from_the_learned_potentials": {"cell_angstrom": [10.5, 10.5, 30.0], "elements": "O O O O O Si Si O Si Si Si Si O O O O O O Si O O O Si O Si Si O Si Si O O O O O O Si O O O O Si O O O O Si Si Si O O O Si Si Si O O O O O O O Si O O O Si O O Si Si O O Hf Hf O Hf Hf O Hf O O O O O Hf O O O O Hf O O Hf Hf Hf Hf Hf O Hf O O Hf Hf O O O O O O O O Hf O O Hf O Hf O O O O O Hf O O Hf O O O O O Hf O O O O Hf O Hf O O O Hf O O In O O In O O In O O O In O In O O O O O In O O In O In In O In In In", "tags": "111000101010110100111100010011000101110011101011010100111101110001110000212121122211121111122121111122212111222222222221211111122122211121121222111111111111111111111111111111", "positions_angstrom": [[7.155, 0.241, 9.863], [1.197, 7.852, 9.644], [3.131, 7.58, 15.443], [3.056, 2.138, 5.216], [9.836, 2.84, 7.508], [6.588, 8.017, 8.465], [0.174, 2.615, 13.164], [6.633, 6.939, 7.261], [2.737, 8.205, 9.254], [5.746, 5.693, 6.773], [5.377, 4.031, 11.244], [9.728, 3.36, 5.954], [9.718, 10.069, 10.39], [3.049, 0.86, 13.388], [7.892, 8.933, 8.31], [1.96, 10.289, 11.12], [4.562, 0.267, 6.383], [6.863, 2.815, 7.448], [5.0, 7.039, 10.889], [3.356, 3.039, 15.149], [6.662, 1.699, 11.911], [6.301, 7.352, 9.922], [1.737, 2.535, 6.049], [1.404, 1.349, 7.125], [3.181, 6.99, 6.628], [0.415, 6.415, 9.857], [0.522, 5.616, 8.457], [4.098, 9.515, 7.249], [6.58, 8.341, 13.089], [3.005, 8.828, 13.058], [2.936, 9.624, 8.401], [5.341, 8.984, 8.139], [10.031, 4.957, 6.079], [0.226, 1.34, 12.18], [1.696, 6.51, 6.227], [0.515, 0.511, 10.82], [3.724, 7.97, 10.517], [2.142, 6.338, 13.395], [3.284, 7.019, 8.263], [5.412, 4.876, 8.134], [3.209, 10.234, 12.236], [0.634, 1.595, 9.604], [4.699, 5.46, 10.82], [1.871, 3.975, 6.818], [0.532, 6.946, 19.436], [6.883, 3.196, 5.854], [1.112, 5.378, 12.626], [4.572, 3.378, 14.057], [3.531, 8.483, 6.127], [6.155, 8.877, 14.553], [0.426, 2.668, 5.093], [2.285, 7.816, 14.112], [5.512, 3.273, 8.248], [0.095, 1.511, 8.081], [9.368, 6.55, 10.277], [7.858, 7.283, 13.171], [1.193, 5.558, 11.019], [1.301, 3.791, 12.993], [6.562, 4.777, 5.724], [4.668, 10.445, 11.456], [7.018, 9.546, 12.122], [8.546, 10.164, 9.187], [9.449, 0.382, 7.983], [4.343, 6.039, 6.048], [8.344, 2.953, 5.246], [6.321, 0.287, 11.317], [5.436, 3.094, 9.875], [5.436, 7.423, 12.396], [0.892, 5.282, 6.919], [4.426, 1.811, 6.006], [4.299, 2.592, 7.43], [5.72, 2.302, 5.158], [7.459, 1.867, 24.477], [0.575, 3.019, 20.869], [2.206, 0.724, 24.896], [0.32, 8.508, 20.704], [3.958, 1.874, 24.476], [5.764, 9.534, 21.31], [9.104, 0.4, 19.132], [2.203, 5.977, 24.904], [0.455, 3.127, 22.898], [9.206, 8.417, 24.845], [9.171, 4.334, 21.229], [8.15, 6.991, 15.92], [3.996, 3.112, 20.666], [5.71, 0.723, 24.899], [4.079, 4.657, 19.278], [1.71, 1.987, 17.253], [5.601, 1.814, 20.662], [7.329, 3.025, 20.814], [7.343, 9.731, 19.218], [0.453, 5.652, 23.089], [3.953, 7.127, 24.474], [2.355, 0.625, 18.652], [9.206, 9.785, 23.367], [9.281, 5.645, 19.594], [7.428, 8.284, 20.737], [5.715, 4.261, 21.284], [5.801, 5.822, 18.985], [5.11, 4.833, 14.504], [9.203, 5.975, 24.907], [0.455, 1.87, 24.477], [5.707, 9.788, 23.371], [6.356, 1.645, 17.012], [5.705, 5.979, 24.903], [9.147, 7.154, 21.04], [5.678, 9.705, 17.132], [2.284, 4.354, 21.274], [7.458, 0.402, 23.079], [5.705, 3.166, 24.851], [9.207, 3.162, 24.859], [2.205, 9.791, 23.368], [2.202, 8.418, 24.84], [0.455, 8.378, 22.887], [7.456, 7.124, 24.476], [0.455, 0.405, 23.081], [9.205, 4.534, 23.384], [7.465, 3.125, 22.898], [5.702, 8.42, 24.846], [2.196, 9.129, 21.225], [3.956, 8.379, 22.888], [5.668, 7.121, 20.561], [4.104, 8.556, 20.687], [7.725, 7.012, 18.974], [4.025, 10.069, 19.311], [7.642, 3.278, 17.393], [9.19, 4.764, 17.622], [7.46, 8.374, 22.889], [3.955, 5.652, 23.091], [5.67, 6.949, 17.266], [3.959, 0.405, 23.083], [5.706, 4.54, 23.381], [2.208, 3.165, 24.851], [2.178, 1.88, 20.363], [9.44, 2.0, 17.483], [0.492, 4.296, 19.355], [0.454, 7.126, 24.473], [9.158, 9.683, 21.055], [5.751, 0.748, 18.748], [9.204, 0.718, 24.897], [5.825, 4.374, 17.325], [7.458, 5.651, 23.09], [2.203, 4.538, 23.38], [3.958, 3.127, 22.894], [0.41, 1.941, 14.709], [2.381, 1.15, 15.28], [10.115, 5.871, 13.114], [2.839, 10.247, 16.819], [0.422, 3.647, 17.289], [9.28, 3.37, 12.953], [3.513, 7.418, 19.005], [7.4, 8.392, 17.292], [4.411, 3.425, 12.425], [4.075, 2.06, 18.58], [8.996, 9.824, 17.204], [9.529, 0.746, 15.807], [7.379, 4.46, 19.333], [3.984, 8.398, 17.051], [5.594, 2.148, 14.389], [7.751, 3.771, 15.461], [0.571, 10.128, 19.224], [6.852, 4.379, 11.92], [9.54, 1.821, 20.53], [6.576, 5.615, 15.626], [2.147, 4.85, 17.247], [7.516, 1.844, 19.13], [6.142, 0.334, 15.314], [0.762, 8.405, 14.467], [8.421, 5.67, 11.821], [9.544, 7.36, 14.463], [8.02, 0.774, 14.512], [2.213, 5.721, 19.168], [3.831, 3.634, 17.136], [7.486, 2.626, 13.52]]}, "structure_after_r2SCAN": {"cell_angstrom": [10.5, 10.5, 30.0], "elements": "O O O O O Si Si O Si Si Si Si O O O O O O Si O O O Si O Si Si O Si Si O O O O O O Si O O O O Si O O O O Si Si Si O O O Si Si Si O O O O O O O Si O O O Si O O Si Si O O Hf Hf O Hf Hf O Hf O O O O O Hf O O O O Hf O O Hf Hf Hf Hf Hf O Hf O O Hf Hf O O O O O O O O Hf O O Hf O Hf O O O O O Hf O O Hf O O O O O Hf O O O O Hf O Hf O O O Hf O O In O O In O O In O O O In O In O O O O O In O O In O In In O In In In", "tags": "111000101010110100111100010011000101110011101011010100111101110001110000212121122211121111122121111122212111222222222221211111122122211121121222111111111111111111111111111111", "positions_angstrom": [[7.177, 0.349, 9.762], [1.172, 7.923, 9.57], [3.209, 7.71, 15.344], [3.056, 2.138, 5.216], [9.836, 2.84, 7.508], [6.588, 8.017, 8.465], [0.255, 2.754, 12.95], [6.633, 6.939, 7.261], [2.733, 8.214, 9.234], [5.746, 5.693, 6.773], [5.385, 4.099, 11.16], [9.728, 3.36, 5.954], [9.705, 10.081, 10.385], [3.115, 0.988, 13.192], [7.892, 8.933, 8.31], [1.96, 10.289, 11.05], [4.562, 0.267, 6.383], [6.863, 2.815, 7.448], [4.995, 7.07, 10.861], [3.354, 3.168, 14.956], [6.636, 1.653, 11.917], [6.305, 7.379, 9.923], [1.737, 2.535, 6.049], [1.404, 1.349, 7.125], [3.181, 6.99, 6.628], [0.428, 6.48, 9.804], [0.522, 5.616, 8.457], [4.098, 9.515, 7.249], [6.655, 8.341, 12.941], [3.146, 8.94, 12.979], [2.936, 9.624, 8.401], [5.341, 8.984, 8.139], [10.031, 4.957, 6.079], [0.264, 1.357, 12.147], [1.696, 6.51, 6.227], [0.515, 0.513, 10.785], [3.704, 7.982, 10.511], [2.293, 6.433, 13.299], [3.284, 7.019, 8.263], [5.412, 4.876, 8.134], [3.258, 10.307, 12.098], [0.622, 1.62, 9.6], [4.692, 5.501, 10.732], [1.871, 3.975, 6.818], [0.762, 7.285, 19.086], [6.883, 3.196, 5.854], [1.249, 5.49, 12.534], [4.596, 3.514, 13.94], [3.531, 8.483, 6.127], [6.328, 8.973, 14.398], [0.426, 2.668, 5.093], [2.395, 7.926, 13.995], [5.512, 3.273, 8.248], [0.095, 1.511, 8.081], [9.396, 6.589, 10.274], [7.91, 7.25, 13.056], [1.288, 5.689, 10.942], [1.416, 3.882, 12.794], [6.562, 4.777, 5.724], [4.691, 10.475, 11.282], [7.04, 9.495, 11.9], [8.548, 10.173, 9.158], [9.449, 0.382, 7.983], [4.343, 6.039, 6.048], [8.344, 2.953, 5.246], [6.336, 0.298, 11.194], [5.456, 3.089, 9.867], [5.448, 7.415, 12.38], [0.892, 5.282, 6.919], [4.426, 1.811, 6.006], [4.299, 2.592, 7.43], [5.72, 2.302, 5.158], [7.712, 2.247, 24.122], [0.806, 3.375, 20.52], [2.459, 1.104, 24.541], [0.567, 8.856, 20.351], [4.211, 2.254, 24.122], [6.018, 9.894, 20.967], [9.313, 0.718, 18.801], [2.456, 6.357, 24.549], [0.708, 3.507, 22.543], [9.459, 8.797, 24.491], [9.454, 4.701, 20.899], [8.289, 7.194, 15.742], [4.216, 3.463, 20.309], [5.963, 1.103, 24.545], [4.295, 5.001, 18.93], [1.798, 2.151, 17.016], [5.816, 2.204, 20.341], [7.598, 3.352, 20.477], [7.562, 10.041, 18.887], [0.706, 6.032, 22.735], [4.206, 7.507, 24.119], [2.57, 0.915, 18.393], [9.459, 10.165, 23.012], [9.552, 5.989, 19.244], [7.664, 8.62, 20.405], [5.988, 4.676, 20.88], [6.102, 6.043, 18.782], [5.05, 4.954, 14.566], [9.456, 6.355, 24.552], [0.708, 2.25, 24.122], [5.96, 10.168, 23.016], [6.716, 1.835, 16.701], [5.958, 6.359, 24.548], [9.4, 7.497, 20.699], [5.83, 9.967, 16.873], [2.516, 4.733, 20.924], [7.711, 0.782, 22.724], [5.958, 3.546, 24.496], [9.46, 3.542, 24.504], [2.458, 10.171, 23.013], [2.455, 8.798, 24.485], [0.708, 8.758, 22.532], [7.709, 7.504, 24.121], [0.708, 0.785, 22.726], [9.458, 4.914, 23.03], [7.718, 3.505, 22.543], [5.955, 8.8, 24.491], [2.427, 9.542, 20.89], [4.209, 8.759, 22.533], [5.891, 7.483, 20.217], [4.332, 8.909, 20.371], [7.959, 7.301, 18.676], [4.277, 10.422, 19.029], [7.916, 3.556, 17.048], [9.457, 5.02, 17.226], [7.713, 8.754, 22.535], [4.208, 6.032, 22.736], [5.818, 7.178, 17.061], [4.212, 0.785, 22.729], [5.959, 4.92, 23.027], [2.46, 3.545, 24.496], [2.432, 2.24, 20.054], [9.612, 2.224, 17.172], [0.725, 4.623, 18.99], [0.707, 7.506, 24.118], [9.388, 10.023, 20.728], [5.968, 1.076, 18.433], [9.457, 1.099, 24.542], [6.124, 4.616, 17.103], [7.71, 6.031, 22.735], [2.456, 4.918, 23.025], [4.21, 3.507, 22.54], [0.464, 2.219, 14.537], [2.451, 1.295, 15.071], [10.262, 5.925, 13.096], [3.019, 10.457, 16.594], [0.667, 3.884, 16.92], [9.362, 3.495, 12.571], [3.606, 7.811, 18.771], [7.542, 8.658, 17.011], [4.409, 3.55, 12.34], [4.303, 2.388, 18.193], [9.226, 9.999, 16.938], [9.653, 0.908, 15.532], [7.727, 4.748, 19.002], [4.158, 8.635, 16.826], [5.669, 2.347, 14.293], [7.892, 4.061, 15.093], [0.775, 10.443, 18.918], [6.852, 4.424, 11.868], [9.777, 2.176, 20.187], [6.685, 5.894, 15.339], [2.37, 5.105, 16.907], [7.729, 2.144, 18.85], [6.271, 0.497, 15.037], [0.874, 8.546, 14.272], [8.578, 5.557, 11.791], [9.661, 7.504, 14.288], [8.146, 0.935, 14.236], [2.431, 6.052, 18.781], [4.122, 4.013, 16.76], [7.554, 2.79, 13.319]]}, "run_times": ["melt and quench of 2 cells with the learned potential PET-MAD, 64 runs (174 atoms): 3,226 to 5,689 s each on 4 vCPUs (AMD EPYC, Intel Xeon).", "r²SCAN relaxation, 127 runs (174 atoms): 132 to 1,174 s each on 16 vCPUs (AMD EPYC, Intel Xeon).", "HSE06 single point, 4 runs (174 atoms): 539 to 1,012 s each on 16 vCPUs (AMD EPYC, Intel Xeon)."]}